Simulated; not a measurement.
{"formula": "Ni2O(SO4)", "space_group": "I4_1/amd", "property": "orbital make-up of the electronic states", "method": {"name": "r²SCAN+U (U = 2.4 eV on Ni), with Löwdin's projections of the states", "program": "our DFT code", "known_error": "In our tests on eleven compounds of Cr to Ni, VASP's U, which acts on other orbitals than our DFT code's, gave the d states 1 to 9 points more of the valence edge, in one made the lowest empty state another band's, and moved the d states' centre up by up to 0.4 eV and the anion's p down by up to 0.6 in the five where those were compared, while another choice of orbitals often changes a share by 10 to 60% of itself."}, "notes": ["Our DFT code projects the states on free atoms' orbitals, made orthogonal by Löwdin's method, and our own script averages over energy, so counts and shares are approximate.", "A shell's centre is the mean energy of the middle 80% of its filled states, over all its element's atoms, and its marks are the means around their 10% and 90% points. Its count includes its share of the bonds, so a formally empty shell has one too.", "What a shell has below the lowest energy that is counted, as in the 2s bands of N, O and F, is left out, so its count can be short.", "Energies are from the valence-band top, and states are counted down to −12 eV. A shell may have gaps between its marks, so its centre is a mean and needn't be a level. Weight in a distant band can pull a mark far out, and the centre too.", "The U lowers the filled states of the shell that it acts on and raises the empty ones, so these figures depend on its size.", "The shares of the highest filled and the lowest empty state are means over any states that are degenerate with them. Those within 0.3 eV can differ, since a flatter band nearby can outweigh that state.", "The rest of the states lies in shells that aren't named, such as most elements' outer s, or in no orbital, as between the atoms. Most metals' empty p shells aren't projected on, so their neighbours' counts and shares take in part of that weight.", "The remaining notes are on the crystal's structure and ground state.", "In our tests on oxides of divalent Mn or Ni, the gap in r²SCAN with a U was mostly too narrow, by up to 1.8 eV.", "r²SCAN+U can choose the wrong magnetic order, or give one to a crystal that really has none."], "values": {"filled_shells": {"Ni 3d": {"electrons_per_atom": 8.2, "centre_eV": -3.34, "lower_mark_eV": -5.7, "upper_mark_eV": -1.6}, "S 3p": {"electrons_per_atom": 1.2, "centre_eV": -8.45, "lower_mark_eV": -9.5, "upper_mark_eV": -4.7}, "O 2p": {"electrons_per_atom": 5.0, "centre_eV": -4.62, "lower_mark_eV": -9.2, "upper_mark_eV": -1.4}}, "shares_within_0.3_eV_of_the_valence_band_top_percent": {"O 2p": 65, "Ni 3d": 28, "the rest": 6}, "shares_within_0.3_eV_of_the_conduction_band_bottom_percent": {"Ni 3d": 89, "O 2p": 5, "S 3p": 1, "the rest": 5}, "shares_of_the_highest_filled_state_percent": {"O 2p": 58, "Ni 3d": 34, "S 3p": 1, "the rest": 7}, "shares_of_the_lowest_empty_state_percent": {"Ni 3d": 89, "O 2p": 4, "S 3p": 2, "the rest": 5}}, "structure": {"origin_choice": 2, "cell": {"a": 5.422, "c": 11.876}, "sites": [["Ni", "8c", 0, 0, 0], ["S", "4b", 0, 0.25, 0.375], ["O", "4a", 0, 0.75, 0.125], ["O", "16h", 0, 0.0239, 0.3059]], "relaxed_in": "r²SCAN+U (U = 2.4 eV on Ni)", "starting_structure": "a calculated one from the Alexandria database"}, "ground_state": {"method": "r²SCAN+U", "program": "our DFT code", "energy_above_hull_meV_per_atom": 73, "magnetic_order": "antiferromagnetic"}, "run_times": {"this_property": ["Our DFT code, r²SCAN+U single point with density of states (16 atoms, 5×5×5 k-mesh, 11×11×11 k-mesh for the density of states, spin-polarised): 41 s on 16 vCPUs (AMD EPYC)."]}}